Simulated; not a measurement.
{"formula": "Ba6O5F", "space_group": "C2/m", "property": "plasma frequency and Fermi velocity", "method": {"name": "r²SCAN", "program": "The DFT code and BoltzTraP2 26.3.1", "known_error": "In our tests on 28 metals, its plasma frequencies missed the measured ones by 13% in the median and were mostly too high, most of all in the magnets Fe and FeSn, at 1.7 and 2.6 times the measured."}, "notes": ["BoltzTraP2 interpolated the bands from 654 irreducible k-points. The sums over the Fermi surface are at 300 K, without spin–orbit coupling. The plasma frequency is Drude's, unscreened. All electrons are taken to have one mean free path λ, which isn't calculated. Correlations that make electrons heavier are left out."], "values": {"plasma_frequency_eV": 2.87, "rms_fermi_velocity_1e5_m_per_s": 6.01, "resistivity_times_mean_free_path_1e-16_ohm_m2": 36.6, "lowest_plasma_frequency_eV": 2.69, "highest_plasma_frequency_eV": 3.07, "resistivity_times_mean_free_path_along_best_axis_1e-16_ohm_m2": 32.6, "resistivity_times_mean_free_path_along_worst_axis_1e-16_ohm_m2": 41.0}, "structure": {"cell": {"a": 6.778, "b": 11.761, "c": 6.774, "beta": 109.51}, "sites": [["Ba", "4i", 0.2412, 0, 0.7593], ["Ba", "8j", 0.2433, 0.1723, 0.2468], ["O", "2a", 0, 0, 0], ["O", "4g", 0, 0.3309, 0], ["O", "4h", 0, 0.1661, 0.5], ["F", "2d", 0, 0.5, 0.5]], "relaxed_in": "r²SCAN", "starting_structure": "a calculated one from the Alexandria database"}, "ground_state": {"method": "r²SCAN", "program": "dft", "energy_above_hull_meV_per_atom": 24, "magnetic_order": "none"}, "notes_on_the_results": {"notes": ["The plasma frequency is 3.07 eV at 12° from [101], 2.84 along b and 2.69 at 12° from [10−1], with a root mean square of 2.87. On their own k-mesh, these sums have 0.19 states per eV and atom at the Fermi level.", "The resistivity times λ is 32.6 × 10⁻¹⁶ Ω m² at 14° from [101], 37.1 along b and 41.0 at 14° from [10−1], with a harmonic mean of 36.6.", "The remaining notes are on the crystal's structure and ground state.", "The ground state's Fermi level lies about 0.7 eV above a gap of about 2.4 eV, with 1 electron between them for every 12 atoms."]}, "run_times": {"this_property": ["r²SCAN single point with band energies, 5 runs (12 atoms, 192 k-points): from 13 s (bands at 94 k-points) to 27 s (bands at 320 k-points) on 16 vCPUs (AMD EPYC), summing to 1.8 min.", "BoltzTraP2, band interpolation and Boltzmann transport, 3 runs (12 atoms, 3 bands): from 3 s (94 irreducible k-points) to 4 s (654 irreducible k-points) on 4 vCPUs (AMD EPYC), summing to 11 s.", "Together these used 29 vCPU-minutes."]}}